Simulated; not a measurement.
{"formula": "KLiSeF6", "space_group": "P312", "property": "spin–orbit splittings at the band edges", "method": {"name": "r²SCAN with spin–orbit coupling", "program": "dft", "known_error": "In our tests on 11 semiconductors with no atom heavier than tellurium, r²SCAN's split-off energies were typically 5% under the measured ones (in Carrier and Wei, arXiv:cond-mat/0403409), while its gaps are usually too narrow, and its spin splittings have had only one test against measurement (Sakano et al., arXiv:1205.3005)."}, "notes": ["The bands, and so the gap, were made self-consistent with spin–orbit coupling, with no atom moved.", "Coordinates of k are in the reciprocal axes of the conventional cell.", "The remaining notes are on the crystal's structure and ground state.", "The gap of a halide in r²SCAN is typically 25 to 35% too narrow, by our tests."], "caution": "Some of these results are doubtful; see the notes after them.", "structure": {"cell": {"a": 5.268, "c": 5.76}, "sites": [["K", "1a", 0, 0, 0], ["Li", "1d", "1/3", "2/3", 0.5], ["Se", "1f", "2/3", "1/3", 0.5], ["F", "6l", 0.3797, 0.0125, 0.6906]], "relaxed_in": "r²SCAN", "starting_structure": "a calculated one from the Alexandria database"}, "values": {"r²SCAN_gap_without_the_coupling_eV": 4.7, "r²SCAN_gap_with_the_coupling_eV": 4.65, "valence_top_at": "near k = (0.67, −0.33, 0.33)", "conduction_bottom_at": "A", "valence_spin_splitting_meV": 3, "conduction_spin_splitting_meV": 0, "conduction_spin_splitting_coefficient_α_eV_Å": 0.08}, "ground_state": {"method": "r²SCAN", "program": "dft", "energy_above_hull_meV_per_atom": 90, "magnetic_order": "none"}, "notes_on_the_results": {"notes": ["Without the coupling, the conduction edge at A has three levels within 762 meV. With it, the second pair of levels there lies 713 meV higher than the first, and the third 943 meV higher. The closest fit to one threefold level has a split-off energy of 399 meV. That doesn't count as a value, since levels so far apart may be unrelated, and fit by chance.", "Without the coupling, the valence edge isn't a threefold level that lies clear of the other bands, so it gets no split-off energy.", "Spins at the valence edge: the band's two branches lie 3.1 meV apart. The edge is a valley away from the k-points at which time reversal makes them meet, so it has no linear coefficient.", "Spins at the conduction edge: the band's two branches lie within 1 meV of each other. Near A they part by 2αk, with a linear coefficient α of 0.08 eV Å across [0 0 1] and next to nothing along it. The spins point towards the point or away from it, in a radial pattern. Their component along any one axis makes up at most 50% of their squared length, with each direction of k weighted by its splitting squared. Rashba's pattern makes up 0% of the spins' squared length, with the same weights."]}, "run_times": {"this_property": ["r²SCAN+SOC single point with band energies (9 atoms, 81 k-points, with a search for the band edges over many further k-points): 12 s on 16 vCPUs (Intel Xeon)."]}}